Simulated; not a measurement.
{"formula": "TiNi6Al6", "space_group": "Immm", "property": "electric field gradients and quadrupole couplings", "method": {"name": "r²SCAN", "program": "our DFT code", "known_error": "In our tests on 74 crystals, none a known magnet or with a U, 83 quadrupole couplings lay typically 10% from the measured ones, but small ones can be far off, and in four salts with nearly degenerate d orbitals Fe's Mössbauer splittings were mostly 1.6 to 3 times too large."}, "notes": ["The gradients are for atoms at rest. Vzz is the tensor's principal value of largest size. A coupling is the size of eQVzz/h, for the isotope's tabulated quadrupole moment Q (Stone, IAEA, INDC(NDS)-0833, 2021). A site's number counts its element's sites in the structure's order.", "The gradients are those of the magnetic state, whose order, uneven filling of the orbitals or slight distortion can give a site a gradient or an asymmetry that the structure's symmetry forbids. Where it makes a site's atoms differ, the largest is given. An NQR line leaves out the hyperfine field of that order, which would split it.", "The remaining notes are on the crystal's structure and ground state.", "r²SCAN can give a metal moments that are too large, or that the real one lacks, and can choose the wrong order."], "caution": "Some of these results are doubtful; see the notes after them.", "values": {"sites": {"Ti": {"Vzz_1e21_V_per_m2": -2.89, "asymmetry": 0.15, "isotope": "49Ti", "quadrupole_coupling_size_MHz": 17.2, "highest_NQR_line_MHz": 3.69}, "Ni1": {"Vzz_1e21_V_per_m2": -3.65, "asymmetry": 0.22, "isotope": "61Ni", "quadrupole_coupling_size_MHz": 14.3, "highest_NQR_line_MHz": 7.2}, "Ni2": {"Vzz_1e21_V_per_m2": -3.38, "asymmetry": 0.13, "isotope": "61Ni", "quadrupole_coupling_size_MHz": 13.3, "highest_NQR_line_MHz": 6.65}, "Al1": {"Vzz_1e21_V_per_m2": 0.77, "asymmetry": 0.65, "Vzz_axis": "along b (along its bonds to Al and Ti)", "isotope": "27Al", "quadrupole_coupling_size_MHz": 2.74, "highest_NQR_line_MHz": 0.767}, "Al2": {"Vzz_1e21_V_per_m2": -3.03, "asymmetry": 0.66, "Vzz_axis": "along b", "isotope": "27Al", "quadrupole_coupling_size_MHz": 10.8, "highest_NQR_line_MHz": 3.01}, "Al3": {"Vzz_1e21_V_per_m2": -2.97, "asymmetry": 0.66, "Vzz_axis": "along b", "isotope": "27Al", "quadrupole_coupling_size_MHz": 10.5, "highest_NQR_line_MHz": 2.95}}}, "structure": {"cell": {"a": 4.844, "b": 8.101, "c": 8.411}, "sites": [["Ti", "2a", 0, 0, 0], ["Ni", "4h", 0, 0.2622, 0.5], ["Ni", "8k", 0.25, 0.25, 0.25], ["Al", "4g", 0, 0.33, 0], ["Al", "4i", 0, 0, 0.3411], ["Al", "4j", 0.5, 0, 0.1787]], "relaxed_in": "r²SCAN", "starting_structure": "a guess, made by putting other elements into a structure that a learned potential had relaxed, and scaling its cell"}, "ground_state": {"method": "r²SCAN", "program": "our DFT code", "energy_above_hull_meV_per_atom": 95, "magnetic_order": "ferromagnetic"}, "notes_on_the_results": {"notes": ["By Löwdin's projections, Al1's p orbital along the axis of Vzz holds 0.76 electrons, and the two across it 0.81 each on average; Al2's p orbital along the axis of Vzz holds 0.96 electrons, and the two across it 0.73 each on average; Al3's p orbital along the axis of Vzz holds 0.96 electrons, and the two across it 0.78 each on average. These counts move charge from anions to cations, so they compare only between sites with like neighbours, and to about 0.03 electron. In our tests such counts followed large changes of a gradient, but not always those of about 10%.", "The gradient at Ni1 and Ni2 is less sure than the known error says. In our repeats of gradients over 0.3 × 10²¹ V/m² that passed our other checks, our DFT code's and VASP's sizes differed by over a quarter at 17 of 48 sites of Ni and 12 of 44 of Ir, against 4% of all others.", "At Ti, Ni1 and Ni2, a coarser mesh of k-points may change the gradient by up to a quarter, or by 0.04 × 10²¹ V/m² where it is small."]}, "run_times": {"this_property": ["Our DFT code, r²SCAN single point with electric field gradients, 2 runs (13 atoms, spin-polarised): 43 s (540 k-points) and 65 s (1,215 k-points) on 16 vCPUs (AMD EPYC).", "Our DFT code, r²SCAN single point (13 atoms, 768 k-points, spin-polarised): 54 s on 16 vCPUs (AMD EPYC).", "Together these used 43 vCPU-minutes."]}}